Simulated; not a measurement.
{"formula": "CaMn(SeO4)2", "space_group": "I-4m2", "property": "piezoelectric response", "method": {"name": "r²SCAN+U (U = 1.7 eV on Mn), from the Berry phases and stresses of strained cells, the Born charges and the vibrations at Γ, at 0 K, with those charges from Berry phases, and with the electronic permittivity in HSE06, in its magnetic order and averaged over that order's domains", "program": "dft", "known_error": "In our tests of r²SCAN on three crystals like wurtzite, d₃₃ was 2 to 20% from the measured one, and a soft crystal's coefficients, or those whose electrons' and atoms' parts largely cancel, can be much further off; none of those tests was on a magnet."}, "notes": ["The coefficients are the independent ones of one structural domain, in Voigt's notation, with x along a and y in the plane of a and b. e is for a held strain, and d for a free crystal. Both change sign in the inverted crystal.", "The remaining notes are on the crystal's structure and ground state.", "In our tests on oxides of divalent Mn or Ni, the gap in r²SCAN with a U was mostly too narrow, by up to 1.8 eV.", "r²SCAN+U can choose the wrong magnetic order, or give one to a crystal that really has none."], "caution": "Some of these results are doubtful; see the notes after them.", "values": {"largest_longitudinal_e_C_per_m2": 0.34, "largest_longitudinal_d_pC_per_N": 4.2, "largest_shear_d_pC_per_N": 10.4, "size_of_hydrostatic_d_pC_per_N": 0.0, "largest_longitudinal_g_mV_m_per_N": 44.8, "largest_thickness_coupling_k2_percent": 0.9, "largest_shear_thickness_coupling_k2_percent": 4.7, "largest_clamped_film_e31f_C_per_m2": 0.53, "largest_harvesting_figure_GPa": 3.1, "e_C_per_m2": {"e15": 0.41, "e31": 0.05}, "d_pC_per_N": {"d15": 10.4, "d31": 0.5}, "elastic_constants_GPa": {"C11": 133, "C12": 25.7, "C13": 62.2, "C33": 215, "C44": 39.4, "C66": 11.1}}, "structure": {"cell": {"a": 7.098, "c": 6.198}, "sites": [["Ca", "2a", 0, 0, 0], ["Mn", "2c", 0, 0.5, 0.25], ["Se", "2b", 0, 0, 0.5], ["Se", "2d", 0, 0.5, 0.75], ["O", "8i", 0.1825, 0, 0.6647], ["O", "8i", 0.3224, 0, 0.0802]], "relaxed_in": "r²SCAN+U (U = 1.7 eV on Mn)", "starting_structure": "a calculated one from the Alexandria database"}, "ground_state": {"method": "r²SCAN+U", "program": "dft", "energy_above_hull_meV_per_atom": 65, "magnetic_order": "antiferromagnetic"}, "notes_on_the_results": {"notes": ["Those differ slightly, which adds to the error of any difference between the runs, and can by itself fail a check.", "Perturbation theory here doesn't take r²SCAN with spin, so the electronic permittivity, on which k² and g rest in part, is HSE06's. The field's k-mesh was a little too coarse. So HSE06's response is corrected by half of the change that PBEsol+U shows from that mesh to a converged one, since HSE06's electronic permittivity changed by about that share in our tests. Uncorrected, the mean electronic permittivity is 2.96. In our tests HSE06's electronic permittivity was 5% below the measured one in MnO, and 7 to 25% below PBEsol+U's in four oxides.", "The longitudinal e is largest in size along (x, y, z) = (0.82, 0.00, 0.58), at +0.34 C/m². Of that, +0.02 comes from the electrons with the atoms held, and +0.32 from the atoms' shifts, to which the vibration at 833 cm⁻¹ (78% O and 21% Se, by kinetic energy) gives +0.20.", "A plate's most nearly longitudinal thickness vibration has a coupling k² of up to 0.9%, with the plate's normal along (x, y, z) = (0.86, 0.00, 0.52). Along it, the static permittivity with the cell held is 10.2, and the stiffness against stretching is 142 GPa. A shear thickness vibration's k² is up to 4.7%, with the normal along a. Its motion is along (x, y, z) = (0.00, 0.00, 1.00), with an e of 0.41 C/m² in size and a stiffness at zero field of 39.4 GPa. The static permittivity along that normal is 9.8.", "In a film that its substrate holds in the plane, the transverse coefficient e₃₁,f, which is the charge on its faces for a stretch in the plane, is up to 0.53 C/m² in size, with the film's normal along (x, y, z) = (0.88, 0.00, 0.47). With that normal, e₃₁,f is −0.53 C/m² for a stretch along (x, y, z) = (−0.47, 0.00, 0.88), against −0.15 for one across that. Of the −0.53, −0.02 comes from the electrons with the atoms held, and −0.51 from the atoms' shifts, to which the vibration at 833 cm⁻¹ (78% O and 21% Se, by kinetic energy) gives −0.33. The harvesting figure e₃₁,f²/ε is up to 3.1 GPa, with the normal along (x, y, z) = (0.89, 0.00, 0.46), where the film's relative permittivity is 10.3.", "In size, the largest longitudinal d is 4.2 pC/N, along (x, y, z) = (0.82, 0.00, 0.58). The largest voltage coefficient g of a plate with electrodes on its faces, which is d over the free crystal's permittivity, both along its normal, is 44.8 mV m/N, along (x, y, z) = (0.83, 0.00, 0.56). The largest shear coefficient of any cut is 10.4 pC/N in size, with the field along a, and the shear in a plane that contains the field. The crystal isn't polar, so an equal pressure on all sides gives no polarisation.", "For comparison, the crystal was relaxed again and calculated wholly in PBEsol, with a U of 3.9 eV on Mn. Its volume there is 0.3% larger. Its gap on the k-mesh is then 3.11 eV. That gives a largest longitudinal e of 0.35 C/m² and d of 4.9 pC/N. That relaxation, and any run in PBEsol with phonons or Berry phases, count in this record's times, but not in its values."]}, "run_times": {"this_property": ["r²SCAN+U finite-difference Γ-point phonons with their ground state (24 atoms, 32 k-points, spin-polarised): 2.6 min on 16 vCPUs (AMD EPYC).", "r²SCAN+U single point with Berry-phase polarisation (24 atoms, 48 k-points, spin-polarised): 15 s on 4 vCPUs (Intel Xeon).", "r²SCAN+U single point with Berry-phase polarisation, 27 runs (24 atoms, spin-polarised): from 11 s (75 k-points) to 27 s (48 k-points) on 16 vCPUs, summing to 8.1 min.", "HSE06 single point (24 atoms, 8 k-points, spin-polarised): 20 s on 16 vCPUs (AMD EPYC).", "HSE06 DFPT permittivity and Born charges with their ground state (24 atoms, 8 k-points, spin-polarised): 13 min on 16 vCPUs (AMD EPYC).", "PBEsol+U single point (24 atoms, 32 k-points, spin-polarised): 16 s on 4 vCPUs (AMD EPYC).", "PBEsol+U single point, 2 runs (24 atoms, 120 k-points, spin-polarised): 13 to 15 s each on 16 vCPUs (AMD EPYC).", "PBEsol+U single point with band energies, 4 runs (24 atoms, 120 k-points, spin-polarised): from 18 s (bands at 14 k-points) to 30 s (bands at 57 k-points) on 16 vCPUs (AMD EPYC), summing to 96 s.", "PBEsol+U DFPT permittivity and Born charges with their ground state (24 atoms, 8 k-points, spin-polarised): 45 s on 16 vCPUs (AMD EPYC).", "PBEsol+U DFPT permittivity and Born charges with their ground state (24 atoms, 32 k-points, further k-points of its own for the field's response, spin-polarised): 27 s on 16 vCPUs (AMD EPYC).", "PBEsol+U relaxation (24 atoms, 32 k-points, spin-polarised, 6 steps): 14 s on 16 vCPUs (AMD EPYC).", "PBEsol+U DFPT Γ-point phonons, permittivity and Born charges with their ground state (24 atoms, 32 k-points, further k-points of its own for the field's response, spin-polarised): 2.0 min on 16 vCPUs (Intel Xeon).", "PBEsol+U single point with Berry-phase polarisation (24 atoms, 75 k-points, spin-polarised): 18 s on 4 vCPUs (Intel Xeon).", "PBEsol+U single point with Berry-phase polarisation, 6 runs (24 atoms, 75 k-points, spin-polarised): 9 to 19 s each on 16 vCPUs, summing to 76 s.", "Together these used 8.2 vCPU-hours."]}}